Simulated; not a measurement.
{"molecule": "Ta(NtBu)Br2", "what": "The cross section and rate for the ionisation of dibromo(tert-butylimido)tantalum by electrons, with its polarisability, in the gas", "formula": "C4H9Br2NTa", "ligands": {"NtBu": "tert-butylimido"}, "about": "Each species is calculated as one molecule in vacuum, in its lowest form found. Molecules are chosen to fill series, and some have never been made.", "series": ["The ions of M(NtBu)Br2, in the gas", "The ions of Ta(NtBu)X2, in the gas", "The ions of Ta(NtBu)Brₙ, in the gas"], "method": {"structure": "The lowest form found of the neutral, a doublet, from starts that the learned potential OrbMol-v2 proposed. It was relaxed in ωB97X-D3(BJ), in PySCF.", "cross_section": "The binary-encounter-Bethe (BEB) model of Kim and Rudd (Phys. Rev. A 50, 3954), a formula with no fitted constant, on the binding and kinetic energies of Hartree–Fock orbitals from PySCF 2.15.1. Those are in def2-TZVP. The level with the largest share (99%) of the orbital that ωB97X-D3(BJ)'s ion lacks is moved to ωB97M-V's vertical ionisation energy, as is any that lies above that, and the others keep Hartree–Fock's energies, which are often too deep. The rates depend strongly on those levels, so they're rougher than the peak. It's the total over all the ions that a collision gives, but leaves out excitation followed by autoionisation. Orbitals of like energies are listed together. Atoms beyond Ne have that basis uncontracted, and SBKJC core potentials, after Huo and Kim (Chem. Phys. Lett. 319, 576). Ionisation from those cores is left out.", "on_G₀W₀'s_levels": "The same sum, on ωB97X-D3(BJ)'s orbitals in that basis, with their binding energies from PySCF's G₀W₀ (density-fitted, by analytic continuation), and with no level moved. Each estimates a band of the photoelectron spectrum, without spin–orbit coupling, though beyond about 20 eV a real band often breaks up into satellites. Levels that DFT puts deeper than 40 eV only keep DFT's energies, and are marked so. A level's make-up is Löwdin's, in the free atoms' orbitals. Each spin has levels of its own, which only roughly stand for the ion's multiplets.", "dipole_and_polarisability": "ωB97M-V without its VV10 term, in PySCF, with all electrons in x2c-TZVPPall and diffuse functions. The polarisability is the electronic part alone, from the dipole in small static fields."}, "checks_against_measurements": ["On 1 measured peak cross section of a transition metal's compound, BEB on Hartree–Fock's levels is off by 0.30 Å² (2.0%), but that is too few to judge. BEB on G₀W₀'s levels is off by 9.7%.", "The rates, and the cross sections away from the peak, aren't checked.", "On 23 measured first photoelectron bands of transition metals' compounds (mostly closed shells), G₀W₀ is off by a mean of 0.25 eV (2.6%) and at most 0.7 eV, which passes the limit of 5% that was set beforehand. Their deeper levels aren't checked.", "On 16 measured polarisabilities (of hydrides, halides, three metallocenes and OsO4), ωB97M-V is off by a mean of 0.31 Å³ (3.6%), which passes the limit of 6% that was set beforehand, as do its trends. It had no case like this one, so this counts as unchecked."], "vertical_ionisation_energy_eV": {"ωB97M-V": 8.01, "PBE0-D3(BJ)": 7.95, "r²SCAN-D4": 7.98, "B2GP-PLYP-D3(BJ)": 7.84}, "Hartree–Fock_orbitals_[binding_eV,kinetic_eV,electrons]": [[9.9, 31.9, 1, "moved to the ionisation energy"], [10.0, 35.2, 1], [10.4, 36.1, 1], [10.6, 35.8, 1], [11.3, 40.3, 1], [11.9, 18.3, 7], [11.9, 21.6, 1], [12.9, 26.0, 2], [13.2, 33.0, 1], [13.5, 33.2, 1], [13.6, 30.0, 3], [13.7, 24.3, 1], [14.1, 29.1, 3], [14.1, 34.4, 1], [15.0, 26.9, 4], [16.6, 27.1, 4], [17.1, 32.3, 2], [20.1, 41.9, 2], [25.5, 34.8, 4], [26.5, 47.2, 1], [27.1, 46.3, 1], [27.9, 14.3, 4], [31.7, 43.1, 2], [49.0, 47.7, 1], [50.2, 45.9, 2], [51.4, 45.9, 3], [89.3, 35.8, 2], [305.7, 435.9, 8], [423.3, 602.0, 2]], "BEB_cross_section_Å²": {"10 eV": 0.229, "12 eV": 0.827, "15 eV": 3.68, "20 eV": 9.46, "30 eV": 17.1, "50 eV": 23.0, "70 eV": 24.1, "100 eV": 23.2, "200 eV": 18.1, "500 eV": 10.5, "1000 eV": 6.32}, "its_peak": {"eV": 70, "Å²": 24.1}, "BEB_rate_coefficient_for_Maxwellian_electrons_m³_per_s": {"kT = 2 eV": {"value": 6.4e-16, "with_the_methods'_highest_and_lowest_ionisation_energies": [6.4e-16, 6.7e-16]}, "kT = 3 eV": {"value": 5.1e-15, "with_the_methods'_highest_and_lowest_ionisation_energies": [5.1e-15, 5.2e-15]}, "kT = 5 eV": {"value": 3.3e-14, "with_the_methods'_highest_and_lowest_ionisation_energies": [3.3e-14, 3.4e-14]}, "kT = 10 eV": {"value": 1.7e-13, "with_the_methods'_highest_and_lowest_ionisation_energies": [1.7e-13, 1.7e-13]}}, "on_G₀W₀'s_levels": {"G₀W₀_levels_[binding_eV,kinetic_eV,electrons,make-up]": [[8.1, 31.0, 1, "71% Ta 5d, 26% Ta 6s"], [9.5, 37.1, 2, "44% N 2p, 32% Br 4p"], [10.0, 39.9, 2, "46% N 2p, 22% Ta 5d"], [11.1, 19.4, 6, "89% Br 4p"], [11.3, 18.0, 2, "86% Br 4p"], [12.1, 29.0, 2, "42% C 2p, 35% Br 4p"], [12.5, 28.6, 2, "32% Br 4p, 25% C 2p"], [12.5, 34.5, 3, "50% C 2p, 24% H 1s"], [12.7, 36.7, 1, "34% C 2p"], [13.0, 23.1, 2, "63% Br 4p"], [13.3, 29.2, 2, "57% C 2p, 41% H 1s"], [14.1, 27.4, 4, "56% C 2p, 34% H 1s"], [15.4, 27.7, 4, "64% C 2p, 23% H 1s"], [15.7, 33.2, 2, "49% C 2p"], [17.9, 42.9, 2, "26% C 2p, 21% C 2s"], [22.5, 35.6, 4, "47% C 2s, 32% H 1s"], [23.0, 48.0, 2, "32% N 2s, 24% C 2s"], [23.6, 14.3, 4, "91% Br 4s"], [26.8, 43.2, 2, "46% C 2s, 24% N 2s"], [45.5, 46.3, 3, "97% Ta 5p", "DFT's"], [46.1, 46.1, 3, "97% Ta 5p", "DFT's"], [80.1, 36.4, 2, "97% Ta 5s", "DFT's"], [279.8, 435.5, 8, "99% C 1s", "DFT's"], [392.1, 601.3, 2, "100% N 1s", "DFT's"]], "BEB_cross_section_Å²": {"10 eV": 0.282, "12 eV": 1.44, "15 eV": 5.22, "20 eV": 11.8, "30 eV": 20.3, "50 eV": 26.4, "70 eV": 27.3, "100 eV": 26.0, "200 eV": 20.1, "500 eV": 11.6, "1000 eV": 6.94}, "its_peak": {"eV": 68, "Å²": 27.3}, "BEB_rate_coefficient_for_Maxwellian_electrons_m³_per_s": {"kT = 2 eV": 8.9e-16, "kT = 3 eV": 6.9e-15, "kT = 5 eV": 4.3e-14, "kT = 10 eV": 2.1e-13}, "agreement": "Its first level, at 8.12 eV, is 1% above ωB97M-V's vertical ionisation energy. Its peak is 13% above that on Hartree–Fock's levels, and its rate at kT = 3 eV is 34% above theirs."}, "in_ωB97M-V": {"dipole_moment_D": 1.58, "mean_polarisability_Å³": 21.7}, "atoms_in_ωB97X-D3(BJ)_Å": "Ta 0.000 0.000 0.000; C 0.295 3.927 -0.183; C -0.797 2.999 -0.731; C -2.150 3.317 -0.081; C -0.888 3.118 -2.258; N -0.437 1.637 -0.400; H 0.059 4.977 -0.416; H 0.377 3.821 0.909; H 1.270 3.680 -0.631; H -2.927 2.634 -0.456; H -2.454 4.351 -0.308; H -2.087 3.201 1.012; H 0.076 2.861 -2.722; H -1.655 2.433 -2.652; H -1.155 4.146 -2.550; Br -0.909 -0.748 2.151; Br 1.413 -1.061 -1.700", "run_times": ["ωB97X-D3(BJ) relaxations of a neutral species, with its vibrations, and its single points in four functionals and with spin–orbit coupling, and its ions at that structure, its Hartree–Fock orbitals and its dipole in small fields, in PySCF (17 atoms): 2,032 s on 16 vCPUs (AMD EPYC).", "ωB97X-D3(BJ) single points of a neutral and its cation, with the neutral's Hartree–Fock orbitals and G0W0 levels, in PySCF (17 atoms): 581 s on 16 vCPUs (Intel Xeon)."]}